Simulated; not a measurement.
{"formula": "CrSnF4", "space_group": "I4_1md", "property": "Bader charges", "method": {"name": "r²SCAN+U (U = 1 eV on Cr), with Bader's analysis of the density", "program": "our DFT code", "known_error": "In our tests on over 100 crystals, our DFT code's and VASP's mean charges of an element differed by 0.01 e in the median, and by about 0.3 e at most, in perchlorates, where our DFT code's match a calculation with all the electrons."}, "notes": ["A Bader charge is not an oxidation state: in a salt it's usually smaller, and in an alloy it also counts how the atoms share the space.", "Our own script averages the atoms' charges, and gives any maximum of the density on a bond between two like atoms of a non-metal or metalloid to those atoms.", "The values leave out spin–orbit coupling.", "The remaining notes are on the crystal's structure and ground state.", "In our tests on five chlorides and bromides, the gap in r²SCAN with a U was up to 1.5 eV too narrow. We have tested no fluoride, whose gap may be several eV too narrow.", "r²SCAN+U can choose the wrong magnetic order, or give one to a crystal that really has none."], "caution": "The crystal's structure or ground state is in some doubt; see the notes after the results.", "structure": {"cell": {"a": 7.194, "c": 7.246}, "sites": [["Cr", "4a", 0, 0, 0], ["Sn", "4a", 0, 0, 0.4953], ["F", "8b", 0, 0.2758, 0.0296], ["F", "8b", 0, 0.3216, 0.4916]], "relaxed_in": "r²SCAN+U (U = 1 eV on Cr)", "starting_structure": "a calculated one from the Alexandria database"}, "values": {"mean_charges_e": {"Cr": 1.63, "Sn": 1.66, "F": -0.82}, "mean_basin_volumes_Å3": {"Cr": 11.0, "Sn": 20.5, "F": 15.6}}, "ground_state": {"method": "r²SCAN+U", "program": "our DFT code", "energy_above_hull_meV_per_atom": 211, "magnetic_order": "ferromagnetic"}, "notes_on_the_results": {"notes": ["The remaining notes are on the crystal's structure and ground state.", "Another structure of this formula, one from Alexandria in space group C2/c, lies 129 meV per atom below the crystal."]}, "run_times": {"this_property": ["Our DFT code, r²SCAN+U single point with Bader charges (12 atoms, 6×6×6 k-mesh, spin-polarised): 41 s on 4 vCPUs (AMD EPYC)."]}}